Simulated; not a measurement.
{"formula": "K11Mn4O16", "space_group": "I-42m", "property": "magnetic ground state among collinear orders", "method": {"name": "r²SCAN+U (U = 1.7 eV on Mn)", "program": "dft", "known_error": "On oxides and halides with a U in our tests, it told rightly whether a magnet has a net moment or is an antiferromagnet in 158 of 184, missed measured ordered moments by 0.3 μB on average, and gave an order to 10 of 11 that really have none. Its competing phases and elements may have used any of our builds. Put on one zero, their energies agreed within 0.13 meV per atom in nine of ten, but about one magnetic run in fifty ended in another state."}, "notes": ["The moments are spins alone, and a site's is that within a sphere whose radius is about 0.4 of its atom's shortest bond.", "The polarisation is averaged over about 0.1 eV."], "caution": "Some of these results are doubtful; see the notes after them.", "structure": {"cell": {"a": 7.688, "c": 18.206}, "sites": [["K", "2a", 0, 0, 0], ["K", "4c", 0, 0.5, 0], ["K", "4d", 0, 0.5, 0.25], ["K", "4e", 0, 0, 0.2111], ["K", "8i", 0.1651, 0.1651, 0.3955], ["Mn", "8i", 0.2373, 0.2373, 0.1172], ["O", "8i", 0.1651, 0.1651, 0.689], ["O", "8i", 0.1826, 0.1826, 0.5391], ["O", "16j", 0.0219, 0.2761, 0.1198]], "relaxed_in": "r²SCAN+U (U = 1.7 eV on Mn)", "starting_structure": "a calculated one from the Materials Project"}, "values": {"magnetic_order": "ferromagnetic", "kind_of_order_is_decided_in_this_method": false, "net_moment_μB_per_formula_unit": 7.0, "magnetisation_T": 0.15, "site_moments_μB": {"Mn": 1.4}, "spin_polarisation_at_fermi_level_percent": 100, "whole_band_gap_of_the_insulating_spin_eV": 3.87, "list_of_orders": [{"order": "parallel spins", "energy_meV_per_magnetic_atom": 0}, {"order": "spins opposed in none of the Mn–Mn pairs at 5.16 Å, none at 5.44 Å, none at 5.61 Å and all at 6.18 Å", "energy_meV_per_magnetic_atom": 0.2}, {"order": "spins opposed in none of the Mn–Mn pairs at 5.16 Å, none at 5.44 Å, all at 5.61 Å and none at 6.18 Å", "energy_meV_per_magnetic_atom": 1.3}, {"order": "spins opposed in none of the Mn–Mn pairs at 5.16 Å, none at 5.44 Å, all at 5.61 Å and all at 6.18 Å", "energy_meV_per_magnetic_atom": 1.6}, {"order": "spins opposed in all of the Mn–Mn pairs at 5.16 Å, none at 5.44 Å, half at 5.61 Å and half at 6.18 Å", "energy_meV_per_magnetic_atom": 16.1}]}, "ground_state": {"method": "r²SCAN+U", "program": "dft", "energy_above_hull_meV_per_atom": 8}, "notes_on_the_results": {"notes": ["By their coarse meshes of k-points, the list's energies can be several meV off.", "The magnetic order is undecided, since the lowest states are too close to rank with confidence. One of them has opposed spins and no net moment, and the values are for another.", "This is the lowest state found from 17 collinear starts. The list's distances and energies, per Mn, are from rougher runs with fewer k-points, on the structure relaxed from parallel spins. With the full k-points, and relaxed only where that promised a gain, the best other state lies 0.2 meV per Mn higher. The list leaves out further states, from +7.0 up.", "The electrons with a U may settle in several states, and this is the lowest that a search found in this cell.", "The ground state's Fermi level lies about 0.1 eV below a gap of about 2.1 eV, with 1 hole between them for every 31 atoms. A functional without exact exchange, or a high symmetry, can spread out a carrier that the real crystal traps. It is a half-metal, with its gap in the minority spin.", "The crystal comes out as a metal with its U, which suits insulators: a U favours moments, and an order of charges or orbitals that would open a gap can be missed."]}}